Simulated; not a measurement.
{"formula": "CaBiO2Cl", "space_group": "P2_1/m", "property": "barrier to an ion's migration", "of": {"ion": "Ca", "charge": 2, "mechanism": "vacancy", "path": "the easiest"}, "method": {"name": "HSE06 in a supercell, on paths from nudged elastic bands in the learned potential PET-MAD", "program": "The DFT code, with UPET 0.3.1 and ASE 3.30 for the paths", "known_error": "In our tests on 21 barriers of charged defects in insulators, nearly all of them vacancies, HSE06 missed the measured one by 0.16 eV on average and was too low in 17, where r²SCAN missed by 0.13 eV."}, "notes": ["The barrier is the least energy, above the lowest form of one isolated vacancy, at which the hops that were found join into an endless path. The energy to make the vacancy, its binding to other defects, and zero-point motion are left out.", "The supercell has 60 atoms and repeats every 8.7 Å, with the crystal's lattice held. The vacancy is made by removing Ca²⁺, against a uniform background charge, so no polaron goes with it. The lattice is r²SCAN's, and HSE06's own could give another barrier. The potential has no notion of charge, so its own energies may be those of another charge.", "The potential's own figures and the size corrections come from structures that the learned potential PET-MAD relaxed and DFT didn't. The potential was trained on r²SCAN, and has no notion of charge.", "Each energy has its own size correction, for the strain between the defect and its periodic copies, which the potential finds in a cell of 240 atoms.", "HSE06 samples the supercell's whole zone with one special k-point.", "The search follows a limited number of forms and hops, and can miss a lower path.", "Fixed settings of the search for hops, unless a run says otherwise: BFGS relaxes the defect's forms to 0.015 eV/Å or for 150 steps, whichever comes first. Each hop is first relaxed halfway along, in up to 5 of the roomiest ways past the atoms in between. Only hops that may bear on a barrier, and a few more, get a band, by one of those ways. Another way gets one only if its middle lies below that band's top, so a lower way can be missed. A band starts with 5 to 9 images between its ends, and has springs of 1 eV/Å² and the improved tangent. FIRE moves it to 0.3 eV/Å or for 25 steps, and then, with its top image climbing and looser limits for the others, to 0.04 eV/Å or for 80 steps. A band that passes a resting place is split there. A top image that hasn't settled is then moved on its own, by BFGS. A hop is given up if its ends relax to other places, if over 0.12 eV/Å is left on its top image, or if an atom jumps over 2.2 Å between images. In a larger cell BFGS relaxes each form and saddle to 0.01 eV/Å or for 110 steps, with a saddle kept from moving along its unstable mode, or along its band if none is found. It counts as lost there if its fastest atom's distance to one of its 4 nearest neighbours changes by over 0.3 Å. Any band still running 120 minutes into the search is stopped, and so is any relaxation at 180 minutes.", "Fixed settings of the denser bands in PET-MAD: up to 12 hops that still have no saddle, and may decide the easiest path or the barrier that was asked for, get such bands from two starts, and keep the lower. Those have 7 to 35 images between their ends, whatever number the run has set, and springs of 5 eV/Å². FIRE moves them whole for up to 250 steps, and only then do their top images climb, by BFGS. They are given up 220 minutes into the search, and in this potential the search's other two limits on time are 180 minutes longer than usual.", "Fixed settings of DFT's correction of a hop: it takes up to 10 quasi-Newton steps, which start from the potential's force constants and move no atom over 0.2 Å. They end once the next is predicted to change the energy by under 0.02 eV, or 0.06 after the last that is allowed, and that change is added. A saddle whose first forces reach 0.15 eV/Å (rms) is also tested by a step off it, if any step is left. HSE06 takes its own such steps after the semilocal functional's, from that one's geometry and force constants wherever it has settled the cell.", "The values leave out spin–orbit coupling.", "The remaining notes are on the crystal's structure and ground state.", "With spin–orbit coupling a gap in r²SCAN is usually too narrow, so it needn't be nearer the real one than the gap without."], "values": {"barrier_eV": 1.35, "path_crosses_the_crystal": "along b", "hops_calculated_in_DFT": [{"between": "two Ca sites", "length_Å": 3.46, "saddle_above_the_lowest_form_eV": 1.35}], "neighbours_of_the_moving_ion": {"at_the_limiting_saddle": "2 O at 2.12 Å and 2 Cl at 2.83 Å", "nearest_other_atom_there": "O at 3.15 Å", "nearest_O_there_had_they_not_moved": "1.54 Å", "nearest_O_when_it_is_on_its_lattice_site": "4 at 2.30 to 2.51 Å"}, "size_correction_in_the_barrier_eV": 0.07, "by_the_learned_potential_alone": {"barrier_eV": 1.35, "energies_along_the_limiting_hop_without_size_correction_eV": [0.0, 0.22, 0.75, 1.28, 0.76, 0.23, 0.0], "limiting_hop_bows_by_Å": 0.2}}, "structure": {"cell": {"a": 6.432, "b": 4.106, "c": 7.758, "beta": 104.89}, "sites": [["Ca", "2e", 0.1727, 0.25, 0.4219], ["Bi", "2e", 0.1769, 0.25, 0.9076], ["O", "2e", 0.9725, 0.25, 0.098], ["O", "2e", 0.9906, 0.25, 0.6454], ["Cl", "2e", 0.5593, 0.25, 0.3187]], "relaxed_in": "r²SCAN", "starting_structure": "a calculated one from the Materials Project"}, "ground_state": {"method": "r²SCAN", "program": "dft", "energy_above_hull_meV_per_atom": 0, "magnetic_order": "none"}, "notes_on_the_results": {"notes": ["For comparison, r²SCAN by the DFT code puts the limiting saddle 1.39 eV above the same form of the vacancy, with the same correction for the cell's size, where HSE06 has 1.35.", "On the vacancy as r²SCAN had relaxed it, HSE06 found forces of 0.22 eV/Å (rms), and took 1 step, which moved atoms by up to 0.07 Å. On the saddle as r²SCAN had relaxed it, HSE06 found forces of 0.22 eV/Å (rms), and took 1 step, which moved atoms by up to 0.06 Å.", "Of 3 candidate hops, the potential has a finished band for each. With no correction for the cell's size, it has the limiting hop's top at 1.28 eV. The lowest hops that this calculation left to the potential are one of 4.11 Å along b, with its top at 1.87 eV; one of 4.56 Å, at 1.96 eV.", "In the supercell the potential has 1.28 eV for the saddle that limits its own easiest path, and on the same structures, with no atom moved, a second potential, PET-OMat, has 1.36 eV.", "The remaining notes are on the crystal's structure and ground state.", "Without spin–orbit coupling, a wide gap in r²SCAN of an oxide of Bi is typically within about 10% of the measured edge of absorption."]}, "run_times": {"this_property": ["HSE06 single point, 6 runs: from 10 s (10 atoms, 18 k-points) to 1.7 min (59 atoms, 1 k-point, charged cell) on 16 vCPUs (Intel Xeon), summing to 7.1 min.", "r²SCAN single point, 5 runs: from 14 s (10 atoms, 18 k-points) to 44 s (59 atoms, 1 k-point, charged cell) on 4 vCPUs (Intel Xeon), summing to 3.0 min.", "The learned potential PET-MAD, relaxations and nudged elastic bands for a vacancy's hops, then single points of the smaller cell in PET-OMat (59 atoms, at least 3 paths, minima and saddles relaxed again with 239 atoms): 3.4 min on 16 vCPUs (AMD EPYC).", "The learned potential PET-MAD, finite-difference Hessian to precondition DFT's steps, 2 runs (59 atoms): 32 to 35 s each on 4 vCPUs (AMD EPYC).", "Together these used 3.1 vCPU-hours."]}}